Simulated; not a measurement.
{"formula": "LaYSc", "space_group": "P4/nmm", "property": "altermagnetism and spin splitting", "method": {"name": "r²SCAN", "program": "dft", "known_error": "Its classing of a given order agreed with a second analysis for all 137 antiferromagnets in our tests, so it is as sure as the calculated order and structure."}, "notes": ["In the calculated order, spins are opposed in all of the Sc–Sc pairs at 3.10 Å and in all of the Sc–Y pairs at 3.40 Å. The real crystal's pattern can be another."], "caution": "The crystal's structure or ground state is in some doubt; see the notes after the results.", "values": {"is_altermagnet": false, "largest_spin_moment_within_a_sphere_μB": 0.2}, "structure": {"origin_choice": 2, "cell": {"a": 3.781, "c": 13.575}, "sites": [["La", "2c", 0.25, 0.25, 0.0961], ["Y", "2c", 0.25, 0.25, 0.7121], ["Sc", "2c", 0.25, 0.25, 0.4424]], "relaxed_in": "r²SCAN", "starting_structure": "a calculated one from the Alexandria database"}, "ground_state": {"method": "r²SCAN", "program": "dft", "energy_above_hull_meV_per_atom": 53, "magnetic_order": "antiferromagnetic", "kind_of_order_is_decided_in_this_method": false}, "notes_on_the_results": {"notes": ["It isn't an altermagnet, since a translation takes one spin's atoms to the other's, which makes the two spins' bands the same at every k-point. None of the orders that were searched is one.", "The remaining notes are on the crystal's structure and ground state.", "The magnetic order is undecided, since the lowest states are too close to rank with confidence. DFT often gives a metal weak moments that the real one lacks, so this one's may not be real."]}}